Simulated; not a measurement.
{"formula": "MgCdTe2", "space_group": "I-42d", "property": "dielectric response", "method": {"name": "r²SCAN perturbation theory for the field, and r²SCAN+rVV10 finite displacements for the vibrations, at 0 K", "program": "dft", "known_error": "In our tests against measurements, in r²SCAN, electronic permittivities of main-group and closed-shell compounds were typically 4% too high (65 crystals), and static ones under 20 were 4% off (85, mostly measured at room temperature)."}, "notes": ["The indices and the reflectance, at normal incidence, hold well below the gap and above the vibrations, and the polarisability is by Clausius and Mossotti's relation. A single permittivity is a mean over directions, and the single index and the reflectance follow from the mean electronic permittivity. The principal indices are listed lowest first, and the birefringence is their spread.", "Tensors have x along a and y in the plane of a and b, and a Born tensor is that of the atom at its site's listed position, with a row for each direction of the field.", "The listed frequencies are harmonic, at Γ and transverse, with each degenerate set given once. Stability away from Γ wasn't calculated.", "The static permittivity is for a cell that keeps its shape, so it leaves out any part from a piezoelectric strain.", "The values leave out spin–orbit coupling.", "The remaining notes are on the crystal's structure and ground state.", "The gap in r²SCAN+rVV10 is typically 20 to 30% too narrow, by our tests.", "With spin–orbit coupling a gap in r²SCAN+rVV10 is usually too narrow, so it needn't be nearer the real one than the gap without."], "values": {"static_permittivity": 8.63, "electronic_permittivity": 6.01, "ionic_permittivity": 2.61, "refractive_index": 2.45, "principal_refractive_indices": [2.451, 2.451, 2.454], "birefringence": 0.003, "reflectance_below_the_gap": 0.177, "electronic_polarisability_Å3_per_formula_unit": 20.3, "static_permittivity_tensor": [[8.6, 0, 0], [0, 8.6, 0], [0, 0, 8.69]], "electronic_permittivity_tensor": [[6.01, 0, 0], [0, 6.01, 0], [0, 0, 6.02]], "born_charges_e": [{"site": "Mg", "mean": 1.92, "tensor": [[1.95, 0.18, 0], [-0.18, 1.95, 0], [0, 0, 1.85]]}, {"site": "Cd", "mean": 2.15, "tensor": [[2.13, -0.16, 0], [0.16, 2.13, 0], [0, 0, 2.21]]}, {"site": "Te", "mean": -2.04, "tensor": [[-2.05, 0, 0], [0, -2.03, 0.03], [0, 0, -2.03]]}], "infrared_active_frequencies_cm-1": [40, 55, 64, 134, 145, 145, 242, 246, 249], "permittivity_that_each_adds": [0.01, 0.13, 0.1, 0.6, 0.24, 0.4, 0.05, 0.35, 0.72], "other_optical_frequencies_cm-1": [54, 119, 119, 127, 144, 263], "highest_polar_longitudinal_frequency_cm-1": 273}, "structure": {"cell": {"a": 6.471, "c": 12.977}, "sites": [["Mg", "4a", 0, 0, 0], ["Cd", "4b", 0, 0, 0.5], ["Te", "8d", 0.2441, 0.25, 0.125]], "relaxed_in": "r²SCAN+rVV10", "starting_structure": "a calculated one from the Materials Project"}, "ground_state": {"method": "r²SCAN+rVV10", "program": "dft", "energy_above_hull_meV_per_atom": 3, "magnetic_order": "none"}, "notes_on_the_results": {"notes": ["Of the 2.61 that the ions add to the mean permittivity, 0.72 comes from the vibration at 249 cm⁻¹ (kinetic energy 91% Mg), 0.60 from that at 134 cm⁻¹ (65% Cd and 34% Te) and 0.40 from that at 145 cm⁻¹ (59% Te and 40% Cd). The lowest vibration that adds 0.1 or more is at 55 cm⁻¹ (58% Te, 31% Cd and 11% Mg), and adds 0.13. The polar vibrations' mean frequency, weighted by what each adds and taken over inverse squares, is 131 cm⁻¹.", "The lowest optical vibration's kinetic energy is 49% Cd and 48% Te, and the highest one's 93% Mg."]}, "run_times": {"this_property": ["r²SCAN+rVV10 finite-difference Γ-point phonons with their ground state (8 atoms, 75 k-points): 41 s on 16 vCPUs (AMD EPYC).", "r²SCAN DFPT permittivity and Born charges with their ground state (8 atoms, 75 k-points, 75-point k-mesh for the density and further k-points of its own for the field's response): 31 s on 16 vCPUs (AMD EPYC).", "Together these used 19 vCPU-minutes."]}}